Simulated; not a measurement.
{"property": "adsorption energy", "adsorbate": "SiH3(NEt2)", "adsorbate_name": "(diethylamino)silane", "adsorbate_formula": "C4H13NSi", "surface": "bare α-Al₂O₃(0001)", "series": ["Adsorption of the monoaminosilanes on bare α-Al₂O₃(0001), changing the amino group", "Adsorption of SiH3(NEt2) on bare oxides, changing the oxide", "Adsorption of SiH3(NEt2) on α-Al₂O₃(0001), changing how the surface is ended"], "definition": "The energy of the slab with one adsorbate, less those of the relaxed clean slab and the free adsorbate, so that a negative one means binding. It has no zero-point, thermal or spin–orbit term.", "method": "Plane-wave PAW DFT, with a dipole correction and Gaussian smearing of 0.01 eV, extrapolated to none. r²SCAN+rVV10 relaxed the slabs at a cutoff of 570 eV with the Γ point. rev-vdW-DF2, RPBE-D3, HSE06-D3 and ωB97M-V are self-consistent single points on those structures, at 510 eV (570 for ωB97M-V). D3 is the dftd3 library's, with zero damping for RPBE and Becke–Johnson damping for HSE06. The free adsorbate is in a box, at Γ, relaxed from a conformer that the learned potential OrbMol chose. The DFT code's cutoffs are the middle of a smooth edge, and its single points have its search for lower electronic states. The slab's runs have no spin, and that with the adsorbate was tested for a magnetic state.", "slab": "The slab was cut from the bulk crystal, with 4 Al–O₃–Al layers, of which the lowest is held. Its back is bare and relaxed. Its cell has 56 Al and 84 O, and one adsorbate on one side, which is 0.73 per nm².", "search": "The learned potential PET-MAD with D3 and another learned potential proposed poses from 240 starts and 48 further moves. DFT took a few steps in 12 trials, and went on to relax 5. The search was for the whole molecule, and didn't look for its reactions, whose products may lie much lower. Starts were put in contact, so a barrier may lie between the gas and a structure here.", "known_errors": "Against 25 measured energies of small molecules on bare MgO, TiO₂ and ZnO, r²SCAN+rVV10 passed our check. It missed them by 0.12 eV on average (20% of their mean), always binding too strongly, and changes between like cases by 0.08 eV (23%). The other methods' errors in the energies were 9% in rev-vdW-DF2, 17% in RPBE-D3, 24% in HSE06-D3 and 19% in ωB97M-V. None of those adsorbates had Si, so this case counts as unchecked. In 76 adsorptions of molecules on silicon and, less often, its oxide and nitride, mostly weak ones, the mean differences from our values corrected to CCSD(T) were 8% (0.05 eV) for r²SCAN+rVV10, 10% for rev-vdW-DF2, 12% for ωB97M-V, 15% for RPBE-D3 and 17% for HSE06-D3. In 70 random cases, two searches that were at least as thorough as this one differed by over 0.05 eV in five (by up to 1.2 eV, or about 50%), and in a sixth only one of them found a minimum with the molecule whole. So a lower structure is missed in a few per cent or more. In 25 cases, 1.3 to 2 times the area moved the energy by 0.02 eV on average (1%), and 0.19 at most. In 27 cases on nine crystalline faces, a slab half as thick again moved it by 0.01 eV on average (1%) and 0.08 at most, but on rutile TiO₂(110) the thickness moved it by up to 0.3 eV (12%).", "doubts": ["Some of these results are doubtful; see the notes after them."], "adsorption_energy_eV": {"r²SCAN+rVV10": -2.4, "rev-vdW-DF2": -2.18, "RPBE-D3": -2.2, "HSE06-D3": -2.57, "ωB97M-V": -2.41}, "agreement": "The 5 functionals agree on the sign. They span 0.39 eV, or 16% of r²SCAN+rVV10's value.", "lower_product_from_another_start": {"about": "So in r²SCAN+rVV10 the whole adsorbate is at best metastable. The barrier to this wasn't calculated and may be high, and other products may lie lower.", "binding": "It is split into C4H12NSi (bonded to the surface's Al and O) and H (bonded to the surface's Al). Within the adsorbate 1 Si–H bond opened. Within the slab 1 Al–O bond opened.", "energy_from_the_same_zero_eV": {"r²SCAN+rVV10": -2.62, "rev-vdW-DF2": -2.41, "RPBE-D3": -2.41, "HSE06-D3": -2.78, "ωB97M-V": -2.72}}, "in_r²SCAN+rVV10": {"geometry": {"about": "A bond here is a distance within 0.4 Å of the sum of two covalent radii, or 0.3 Å with H.", "binding": "Its Si is bonded to 1 O of the surface; its N is bonded to 1 Al of the surface; 1 of its H is bonded to 1 Al of the surface.", "bonds_to_the_surface": {"adsorbate Si (which had bonds to 3 H and 1 N) to surface O (which had bonds to 3 Al)": {"ang": [1.72], "bond_index_ICOBI": [0.67]}, "adsorbate N (which had bonds to 2 C and 1 Si) to surface Al (which had bonds to 3 O)": {"ang": [1.9], "bond_index_ICOBI": [0.5]}, "adsorbate H (which had bonds to 1 Si) to surface Al (which had bonds to 3 O)": {"ang": [1.67], "bond_index_ICOBI": [0.44]}}, "height_of_its_lowest_Si_over_the_outermost_Al_and_O_ang": 1.97, "its_most_changed_bonds_free_and_adsorbed_ang": {"Si–H": [[1.496, 1.779], [1.484, 1.476], [1.484, 1.477]], "Si–N": [[1.716, 1.953]], "C–N": [[1.459, 1.489], [1.46, 1.488]]}, "angles_free_and_adsorbed_deg": {"at its bonded N": [[116.2, 119.2, 119.9], [113.1, 113.6, 113.7]]}, "largest_move_in_the_slab_but_for_H_ang": {"Al": 0.45}, "shortest_distance_to_its_periodic_images_ang": 6.4}, "parts_of_the_energy_eV": {"straining_the_slab": 1.75, "straining_the_adsorbate": 3.91, "between_its_periodic_images_without_the_slab": 0.0, "joining_the_two_in_those_shapes": -8.06}, "rVV10's_term_within_the_whole_eV": -0.49, "bader_charges_e": {"net_on_the_adsorbate's_atoms": 0.03, "at_its_closest_bonds_before_and_after": {"adsorbate Si (which had bonds to 3 H and 1 N)": [2.9, 2.96], "surface O (which had bonds to 3 Al)": [-1.71, -1.72], "adsorbate N (which had bonds to 2 C and 1 Si)": [-1.54, -1.56], "adsorbate H (which had bonds to 1 Si)": [-0.72, -0.77]}}, "dipole_of_the_free_adsorbate_debye": 1.23, "shift_of_the_vacuum_level_on_adsorption_eV": -0.37, "other_relaxed_structures": [{"binding": "Its N is bonded to 1 Al of the surface.", "closest_bonds": ["adsorbate N (which had bonds to 2 C and 1 Si) to surface Al (which had bonds to 3 O), 1.99 Å"], "energy_from_the_same_zero_eV": -2.14}], "structure": {"about": "In Å, from the slab's nearest atom, with z along the outward normal.", "cell_ang": [[12.576, 0.0, 0.0], [-6.288, 10.891, 0.0], [0.0, 0.0, 28.0]], "adsorbate": ["Si -2.42 0.80 1.56", "H -0.74 0.24 1.48", "H -2.63 -0.53 2.16", "H -1.79 1.96 2.22", "C -6.54 0.73 2.72", "C -5.08 0.35 2.59", "N -4.24 1.40 1.97", "C -4.29 2.71 2.68", "C -3.93 2.62 4.16", "H -7.10 -0.13 3.11", "H -6.96 0.99 1.75", "H -6.69 1.56 3.41", "H -4.66 0.08 3.57", "H -4.99 -0.54 1.96", "H -5.28 3.15 2.56", "H -3.60 3.38 2.16", "H -3.90 3.63 4.59", "H -4.67 2.05 4.72", "H -2.95 2.16 4.30"], "nearest_atoms_of_the_slab": ["Al 0.00 0.00 0.00", "O -2.80 1.03 -0.10", "Al -4.55 1.60 0.10", "O -1.25 -1.05 -0.59", "O -0.21 1.62 -0.54", "O -5.70 0.50 -0.51", "O -7.34 2.51 -0.45", "O -8.31 0.10 -0.46", "O -3.78 -1.43 -0.48", "O -4.71 3.19 -0.48", "O -2.13 3.58 -0.45", "O 1.56 -0.58 -0.46", "O -6.44 -2.13 -0.46", "Al -1.72 2.07 -1.34", "Al -5.32 -1.02 -1.34", "Al -7.12 1.03 -1.62", "O -3.76 5.62 -0.45", "Al -8.03 -1.56 -0.36", "Al -8.92 3.10 -0.37", "Al -2.61 -0.62 -1.74", "Al -3.53 -3.10 -0.36", "Al -3.54 4.12 -1.59", "Al -0.84 4.67 -0.35", "O -6.63 5.13 -0.47"]}}, "orbital_levels_from_the_vacuum_eV": {"about": "A thin slab's edges differ from a thick crystal's, and may be those of either face. An empty level within 1.2 eV of the vacuum is left out.", "r²SCAN+rVV10": {"clean_slab_over_the_whole_zone": {"highest_filled": -6.63, "lowest_empty": -1.29}, "free_adsorbate": {"highest_filled": -5.28}, "with_the_adsorbate_on_the_mesh": {"highest_filled": -6.0, "shares_of_those_on_the_adsorbate": [0.44]}}, "HSE06": {"clean_slab_over_the_whole_zone": {"highest_filled": -7.37}, "free_adsorbate": {"highest_filled": -5.97}, "with_the_adsorbate_on_the_mesh": {"highest_filled": -6.63, "shares_of_those_on_the_adsorbate": [0.6]}}}, "notes_on_the_results": {"doubts": ["It counts as whole, but has 1 Si–H bond stretched by over 18%, and so has gone part of the way to a reaction."]}, "runs_below": "They are those on the slab with its adsorbate, and any that ran out of memory. The references' had like inputs, and are left out with their warnings. The first steps were stopped after six on purpose, which the DFT code can call a failure.", "run_times": ["relaxations with a learned potential, and not DFT (159 atoms): 35 s on one shared H100.", "search for poses with the learned potential PET-MAD-S 1.6.0 and D3 (159 atoms): 1,525 s on 16 vCPUs (Intel Xeon).", "r²SCAN+rVV10 first steps from several poses in the DFT code, 4 runs (159 atoms): 124 to 249 s each on 8 vCPUs (AMD EPYC).", "r²SCAN+rVV10 relaxation, 4 runs (159 atoms): 29 to 99 s each on 8 vCPUs (AMD EPYC).", "r²SCAN+rVV10 single point, 4 runs (159 atoms): 94 to 153 s each on 8 vCPUs (AMD EPYC).", "rev-vdW-DF2 and RPBE single points, 2 runs (159 atoms): 36 to 41 s each on 8 vCPUs (AMD EPYC).", "HSE06 single point, 2 runs (159 atoms): 13 to 17 s each on one H200.", "ωB97M-V single point, 2 runs (159 atoms): 18 to 19 s each on one H200."]}